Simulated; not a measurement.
{"formula": "TlAgS", "space_group": "Pnma", "property": "elastic stiffness", "method": {"name": "r²SCAN, from the stresses under strains of about 1% with the atoms relaxed, at 0 K", "program": "dft", "known_error": "In our tests of r²SCAN on semiconductors and insulators without moments, the bulk modulus was typically 6% from the measured one (167 crystals), and the shear modulus 4%, mostly too high (57)."}, "notes": ["The constants are the independent ones, in Voigt's notation, with x along a and y in the plane of a and b.", "The first three moduli are a polycrystal's, as Hill's means of Reuss's and Voigt's bounds, and they give the sound speeds and the Debye temperature. The hydrostatic bulk modulus is a single crystal's, in the limit of zero pressure. The minimum conductivity is Cahill's estimate of what vibrations alone would carry in the same solid fully disordered, at high temperature, and isn't the crystal's.", "An elastically stable crystal can still have unstable vibrations.", "The values leave out spin–orbit coupling.", "The remaining notes are on the crystal's structure and ground state.", "r²SCAN puts Cu's and Ag's filled d levels too high, so such a compound's gap is typically 0.6 to 1.1 eV too narrow, and can close."], "caution": "The crystal's structure or ground state is in some doubt; see the notes after the results.", "values": {"bulk_modulus_GPa": 33.7, "shear_modulus_GPa": 10.7, "young_modulus_GPa": 29.1, "poisson_ratio": 0.36, "elastically_stable": true, "elastic_constants_GPa": {"C11": 29.8, "C12": 26.0, "C13": 27.6, "C22": 79.0, "C23": 39.7, "C33": 46.1, "C44": 13.8, "C55": 14.4, "C66": 11.4}, "density_g_per_cm3": 7.84, "hydrostatic_bulk_modulus_GPa": 29.4, "bulk_modulus_bounds_GPa": [29.4, 37.9], "shear_modulus_bounds_GPa": [9.5, 12.0], "universal_anisotropy_index": 1.6, "bulk_over_shear_modulus": 3.13, "young_moduli_along_x_y_z_GPa": [13.2, 44.4, 16.2], "linear_compressibilities_along_x_y_z_per_TPa": [30.0, 1.61, 2.37], "longitudinal_sound_speed_km_per_s": 2.47, "transverse_sound_speed_km_per_s": 1.17, "mean_sound_speed_km_per_s": 1.32, "debye_temperature_K": 135, "minimum_lattice_thermal_conductivity_W_per_m_K": 0.32}, "structure": {"cell": {"a": 9.235, "b": 4.4, "c": 7.181}, "sites": [["Tl", "4c", -0.0011, 0.25, 0.2279], ["Ag", "4c", 0.2349, 0.25, 0.5721], ["S", "4c", 0.3053, 0.25, 0.9105]], "relaxed_in": "r²SCAN", "starting_structure": "a calculated one from the Materials Project"}, "ground_state": {"method": "r²SCAN", "program": "dft", "energy_above_hull_meV_per_atom": 13, "magnetic_order": "none"}, "notes_on_the_results": {"notes": ["The remaining notes are on the crystal's structure and ground state.", "The crystal's relaxation moved far from the starting structure."]}, "run_times": {"this_property": ["r²SCAN relaxation in a fixed cell for the elastic constants, 7 runs (12 atoms, 200 k-points): from 10 s (1 step) to 42 s (4 steps) on 16 vCPUs (AMD EPYC), summing to 3.1 min.", "r²SCAN single point for the elastic constants (12 atoms, 200 k-points): 24 s on 4 vCPUs (AMD EPYC).", "Together these used 52 vCPU-minutes."]}}